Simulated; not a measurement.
{"formula": "Sc4RhCu3", "space_group": "Pmmm", "property": "optical response and colour of a metal", "method": {"name": "r²SCAN", "program": "dft", "known_error": "In our tests on 21 metals, its reflectance near 633 nm missed the measured one by 4 percentage points in the median, but by 19 to 28 in copper, TiN and AuAl₂, and in an earlier test by 38 in VN."}, "notes": ["The spectrum is that of independent particles, without local fields or spin–orbit coupling. The free electrons' damping isn't calculated, but taken as 0.1 eV. The transitions between bands are smeared by 0.1 eV, and their lifetimes, which would smooth peaks and dips, are left out.", "A reflectance is a flat surface's at normal incidence, and the colour is that of its mirror reflection in daylight. They and ε are means over polarisations. The film is free-standing and has that mean ε, and the sunlight is AM1.5G. The sphere is far smaller than the wavelength, and a value for a range is a mean over photon energy. The dip is the lowest clear local minimum from 390 to 750 nm, and its place is only rough.", "r²SCAN puts the filled d bands of Cu too high, so any transitions from them begin too low, in a true metal by some tenths of an eV.", "The lowest plasmon is taken as the first energy at which ε₁ rises through zero with an ε₂ under 2, or under 5 if that zero is sharp. The strongest peak of energy loss can lie far higher. Over 8 eV ε₁ often grazes zero, so the plasmon can be many eV wide, and another zero could have counted. Its energy hasn't been tested against measurement."], "structure": {"cell": {"a": 3.218, "b": 4.575, "c": 9.163}, "sites": [["Sc", "1a", 0, 0, 0], ["Sc", "1c", 0, 0, 0.5], ["Sc", "2r", 0, 0.5, 0.2476], ["Rh", "1f", 0.5, 0.5, 0], ["Cu", "1h", 0.5, 0.5, 0.5], ["Cu", "2s", 0.5, 0, 0.2499]], "relaxed_in": "r²SCAN", "starting_structure": "a calculated one from the Alexandria database"}, "values": {"unscreened_plasma_energy_of_free_electrons_eV": 5.07, "least_unscreened_plasma_energy_over_polarisations_eV": 5.0, "polarisation_of_plasmon_and_onset": "none, as they are those of the mean ε", "lowest_plasmon_eV": 13.37, "interband_onset_eV": null, "reflectance_percent": {"450 nm": 31, "550 nm": 39, "633 nm": 50, "650 nm": 52}, "permittivity_at_633_nm": {"ε1": -3.5, "ε2": 8.1}, "dip_in_reflectance": {"wavelength_nm": 450, "reflectance_percent": 31}, "interband_ε2": {"0.5 eV": 61, "0.75 eV": 24, "1 eV": 14, "1.25 eV": 9.6, "1.5 eV": 10, "2 eV": 7.6, "3 eV": 8.1, "5 eV": 9.7}, "plasmonic_quality_−ε1/ε2_at_633_nm": 0.43, "colour_CIELAB": {"L*": 70, "a*": 6, "b*": 11, "C*": 12}, "sunlight_absorbed_by_an_opaque_piece_percent": 41, "daylight_through_a_10_nm_film_percent": 49, "width_of_hyperbolic_range_eV": 0.0, "absorption_of_a_small_sphere_in_water_um2_per_um3": {"400 to 700 nm": 25, "700 to 1350 nm": 8.2}, "mean_interband_ε2_from_800_to_2500_nm": 19}, "ground_state": {"method": "r²SCAN", "program": "dft", "energy_above_hull_meV_per_atom": 8, "magnetic_order": "none"}, "notes_on_the_results": {"notes": ["The free electrons' plasma energy is 5.07 eV (5.1 along a, 5.0 along b and 5.1 along c). The mean ε₁ first rises through zero at 2.34 eV, but with an ε₂ of 7.2 that is too damped to count as a plasmon. The lowest zero that is sharp, or has little loss, is the plasmon at 13.37 eV.", "Up to 8 eV, the mean ε₂ of the transitions between bands has a local peak of 11 at 4.2 eV. It is already over 1 at 0.3 eV, the lowest energy that is looked at, so no onset is given. A clear window, in which it stays under 1 just above the plasmon, is looked for only where the plasmon lies under 5 eV.", "At 633 nm, depending on the polarisation, it reflects 46% along a, 50% along b and 54% along c, a contrast of 7 points by the unrounded values.", "Between 0.5 and 5 eV, a small sphere of it in water absorbs with its most prominent peak at 2.28 eV, where its cross-section for each volume is 28 μm² per μm³ and ε is −1.4 + 7.4i for the polarisation that absorbs most. By 5 eV that cross-section has risen further, to 52. The sphere's plasmon needs ε₁ near −3.5 and a small ε₂.", "From 4.40 eV to 4.67 eV, ε₁ is negative for one polarisation and positive for another, and that is the widest of several such stretches. But to count as hyperbolic it has to be larger in size than ε₂ in both, and no such range is 0.05 eV wide. Within that stretch it comes nearest at 4.52 eV, where ε is 0.80 + 10i along a, −0.64 + 10i along b and 0.20 + 11i along c."]}, "run_times": {"this_property": ["r²SCAN single point with independent-particle optics (8 atoms, 420 k-points, 66 empty bands): 30 min on 4 vCPUs (AMD EPYC)."]}}